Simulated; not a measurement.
{"film": "amorphous In–Zn oxide (In:Zn = 5:1)", "defect": "one added H", "method": "Plane-wave PAW DFT in VASP 6.6.1, with the potentials In_d, Ga_d_GW, Zn, O and H, at 450 eV, in a periodic amorphous cell of about 72 metal atoms, made self-consistent at the one k-point (¼, ¼, ¼). Each run begins with a rough one in PBEsol, which in a charged cell gives a BRMIX warning, as it starts from neutral atoms. Every run is a single point at a structure that r²SCAN relaxed in our DFT code, in a cell that a learned potential had quenched. A defect's structure is a minimum from a search about one site. It needn't be the lowest there, nor its charge the stable one. The cell has one defect for about 100 O, and a uniform background cancels any charge. Its O are matched to the perfect film's by the least movement, which also names any vacant site, and a distance from the defect is from the nearest of that site and its H. r²SCAN and LAK are meta-GGAs, and HSE06 is a screened hybrid. A shift is a core electron's binding energy, as XPS sees it, less its element's mean in the perfect cell. An initial-state shift has no hole, and is that of the depth of r²SCAN's 1s level, for the metals too. A shift with the hole comes from the cost in total energy of taking an electron from one atom's O 1s, In 3d, Ga 2p or Zn 2p shell and out of the cell, while the valence electrons relax, without spin, and the atoms and the other core electrons are held. That cost less the 1s level's depth is set against its mean over eight O, or two atoms of that metal, drawn at random from the perfect cell, and the difference is added to the initial-state shift. A defect's cell is aligned with the perfect one on the levels of the half of the atoms that lie furthest from the defect. The atoms described are any hydroxyl's O, the nearest metal to any H on metal and, where electrons are trapped, the nearby metal or pair of metals whose spheres gain most s electrons in r²SCAN. Beside an H, those must also match the metals that hold the electrons in our DFT code. If that leaves no O or no metal, the most changed one is added, which is that within 4 Å whose 1s level the defect moves most, up or down. In, Ga and Zn count as bonded to O within 2.65, 2.35 and 2.5 Å, and to H within 2.45, 2.2 and 2.25, and H to O within 1.3.", "film's_making": "The film is modelled by 7 cubic, periodic and stoichiometric cells of 174 atoms, with no surface and no hydrogen of their own. A learned potential cooled each from a melt, at 30 K/ps from 1,900 to 700 K, at no pressure. Most compositions were cooled more slowly, but those like this one then tend to crystallise. 1 more of this film's cells was dropped for beginning to crystallise. r²SCAN relaxed the cells to zero pressure, though a cube keeps a shear stress of about 1 GPa, and aged them: it put a vacancy (neutral, and +2) or a proton at each O, or a hydride beside each metal atom, relaxed, undid that and relaxed again, and kept any form that was over 0.04 eV lower with no O–O or metal–metal bond. A wider search can still find lower ones. A sputtered or ALD film isn't made so, and its structure may differ.", "known_errors": "An initial-state shift can have the wrong sign beside a defect: in our first 450 or so defects, r²SCAN's hole added 0.4 to 1.0 eV at a hydroxyl, and took 0.3 to 1.0 eV from a metal with trapped electrons, 0.2 ± 0.1 from a hydride's metal and 0.1 ± 0.2 from an O beside a vacancy. Beside a charged defect that was alone, with no free carriers, the shifts would be roughly 0.2 eV higher for each positive charge and lower for each negative one, which can be 100% of them, and that isn't added. The few drawn atoms leave the zero of the shifts with a hole unsure by about 0.04 eV, or 8% of a shift of 0.5 eV. In five defects' cells, a cutoff of 600 eV or four k-points moved r²SCAN's shifts by at most 0.01 eV, or 2% of their mean size. Between gases, such shifts were within about 5% of those of PySCF with all electrons, though each metal had only two or three gases. No larger cell was tried, and no second code has repeated a film.", "lab_check": "Against hydroxyls' measured O 1s shifts in eight crystalline hydroxides and oxyhydroxides, r²SCAN's were 14% (0.16 eV) off on average, mostly too small, which passes our bar of 25%. LAK's and HSE06's were 12% off. In amorphous InGaZnO₄, ZnGa₂O₄ and ZnAl₂O₄, seven separations of O 1s from a metal's line, less the same in that metal's own oxide, were 92% (0.23 eV) off in r²SCAN, which misses that bar, though the sources themselves scatter by 0.1 to 0.3 eV. The shifts of metal–metal bonds in GaSe and InSe had the right sign and were 33% too small, but are too few for a test. No shift at a vacancy or a hydride was checked.", "series": "XPS shifts: added H atoms in amorphous In–Zn oxide (In:Zn = 5:1)", "cell": {"name": "cell 5, site 113", "atoms_with_no_defect": "In60 Zn12 O102", "side_Å": 13.24, "film's_density_g/cm³": 6.63}, "charge": "−1", "hydrogen_is": "H on metal", "atoms_within_4_Å_of_the_defect_or_described_below,_by_their_numbers_in_this_cell,_xyz_in_Å": "H 174: 0.00 0.00 0.00; Zn 62: 0.81 -1.25 0.93; In 13: -0.78 0.09 -1.85; O 125: 1.16 -0.56 -2.29; O 169: -0.43 -2.76 0.17; O 113: -2.49 -0.75 1.04; O 103: 2.38 0.09 1.52; O 85: -2.32 1.29 -1.12; O 105: -0.07 2.64 1.28; O 170: 2.40 -1.99 -0.23; In 36: 1.22 1.61 2.59; O 74: -2.20 -1.41 -2.03; In 31: -1.95 2.69 0.29; In 42: 3.37 -0.15 -0.44; O 121: 0.66 -1.98 2.82; In 37: -2.60 -2.50 -0.04; O 99: -0.63 0.89 3.46; O 144: 3.05 1.99 -0.40; In 8: 1.58 -2.57 -2.09; In 50: -2.44 0.02 2.92; In 2: 1.43 3.60 0.12", "about_this_form": ["The perfect film here is a lower form of the cell, to which the search for this defect led, though the drawn atoms are the first form's.", "This form came from a search for H on metal, which usually isn't the lowest at this charge: in r²SCAN a hydroxyl beside a metal–metal bond is often lower."], "atoms": [{"line": "O 1s of atom 125", "is": "the most changed O within 4 Å", "neighbours_(and_how_many_O_each_metal_has)": "In at 2.06 Å (5 O), In at 2.09 Å (4 O), In at 2.10 Å (5 O)", "from_the_defect_Å": 2.63, "in_the_perfect_film": "In at 2.07 Å (4 O), In at 2.11 Å (5 O), In at 2.19 Å (5 O)", "moved_from_there_Å": 0.25, "initial-state_shift_in_r²SCAN_eV": -0.06, "of_which_the_change_from_the_perfect_film_eV": -0.49, "shift_with_the_hole_eV": {"r²SCAN": -0.08, "LAK": -0.08, "HSE06": -0.09}}, {"line": "Zn 2p of atom 62", "is": "the nearest metal to an H on metal", "neighbours": "O at 2.03, 2.09, 2.10 and 2.15 Å; H at 1.76 Å; nearest metal Zn at 2.79 Å", "from_the_defect_Å": 1.76, "in_the_perfect_film": "O at 1.95, 2.01, 2.02 and 2.03 Å; nearest metal Zn at 2.70 Å", "moved_from_there_Å": 0.41, "initial-state_shift_in_r²SCAN_eV": 0.18, "of_which_the_change_from_the_perfect_film_eV": -0.17, "shift_with_the_hole_eV": {"r²SCAN": -0.06, "LAK": -0.06, "HSE06": -0.09}}], "other_atoms_within_4_Å": {"columns": "the atom (and its neighbours), its distance from the defect in Å, its initial-state shift in r²SCAN, and the change in that from the perfect film, in eV", "rows": ["In 13 (4 O and 1 H, was 4 O) 2.01 0.09 -0.21", "O 169 (InZn3) 2.80 -0.51 -0.32", "O 113 (In3) 2.80 -0.57 -0.16", "O 103 (In3Zn) 2.83 -0.13 -0.32", "O 85 (In4, was In3) 2.89 0.04 -0.10", "O 105 (In4) 2.93 0.16 -0.02", "O 170 (In3Zn) 3.12 0.25 -0.19", "In 36 (6 O) 3.29 0.03 0.07", "O 74 (In4) 3.31 -0.23 -0.22", "In 31 (6 O) 3.34 0.09 0.05", "In 42 (5 O) 3.41 0.38 -0.05", "O 121 (In2Zn2) 3.51 -0.34 -0.12", "In 37 (6 O) 3.61 -0.82 -0.17", "O 99 (In4) 3.62 0.19 -0.01", "O 144 (In4) 3.66 0.27 -0.05", "In 8 (5 O) 3.67 0.20 -0.20", "In 50 (5 O) 3.80 0.04 -0.04", "In 2 (6 O) 3.87 0.39 0.01"]}, "initial-state_shifts_in_r²SCAN_of_the_cell's_102_O": {"mean_change_from_the_perfect_film_of_the_11_within_4_Å_eV": -0.18, "greatest_eV": {"here": 0.73, "at_the_same_sites_in_the_perfect_film": 0.79}, "number_over_+0.8_eV": {"here": 0, "at_the_same_sites_in_the_perfect_film": 0}}, "rough_addition_to_the_shifts_beside_the_defect_if_it_were_alone,_with_no_background_or_free_carriers,_as_a_point_charge_in_the_film's_calculated_static_permittivity_eV": -0.16, "mean_seconds_for_one_hole_on_16_vCPUs,_with_the_last_two_starting_from_r²SCAN's_orbitals": {"the start in PBEsol": 228, "r²SCAN": 289, "LAK": 408, "HSE06": 2254}, "run_times": ["r²SCAN ground state, with core levels and field gradients, in VASP, 2 runs (174 to 175 atoms): 499 to 1,153 s each on 16 vCPUs (AMD EPYC, Intel Xeon).", "single points with a core hole in r²SCAN, then LAK, then HSE06, in VASP, 2 runs (175 atoms): 2,780 to 3,583 s each on 16 vCPUs (AMD EPYC, Intel Xeon).", "LAK ground state, with core levels and field gradients, in VASP (175 atoms): 872 s on 16 vCPUs (AMD EPYC).", "HSE06 ground state, with core levels and field gradients, in VASP (175 atoms): 2,548 s on 16 vCPUs (AMD EPYC)."]}